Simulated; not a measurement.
{"formula": "C18H14FNO4", "space_group": "P2_1", "property": "electric field gradients and quadrupole couplings", "method": {"name": "r²SCAN+rVV10", "program": "dft", "known_error": "In our tests on 74 crystals, 83 quadrupole couplings of various elements lay typically 10% from the measured ones, and within 25% four times in five, though small ones can be far off."}, "notes": ["The gradients are for atoms at rest. Vzz is the tensor's principal value of largest size. A coupling is the size of eQVzz/h, for the isotope's tabulated quadrupole moment Q (Stone, IAEA, INDC(NDS)-0833, 2021). A site's number counts its element's sites in the structure's order.", "Our tests had no ²H, and no ¹⁴N in a molecule. Where water or a CH₃, NH₃ or NH₄ group turns, a measured coupling is an average, and can be far smaller.", "The remaining notes are on the crystal's structure and ground state.", "In a crystal of molecules, the gap in r²SCAN+rVV10 was typically 35 to 45% narrower than by G₀W₀ in our tests."], "caution": "Some of these results are doubtful; see the notes after them.", "structure": {"cell": {"a": 7.446, "b": 6.864, "c": 13.647, "beta": 95.84}, "sites": [["C", "2a", 0.0192, 0.0099, 0.1843], ["C", "2a", 0.0155, 0.3193, 0.8428], ["C", "2a", 0.0257, 0.6657, 0.2217], ["C", "2a", 0.0954, 0.0424, 0.2811], ["C", "2a", 0.1148, 0.0436, 0.9169], ["C", "2a", 0.1016, 0.6943, 0.3165], ["C", "2a", 0.1123, 0.8747, 0.5227], ["C", "2a", 0.1338, 0.8881, 0.3452], ["C", "2a", 0.2123, 0.8776, 0.6236], ["C", "2a", 0.3417, 0.0504, 0.637], ["C", "2a", 0.3878, 0, 0.4568], ["C", "2a", 0.379, 0.6148, 0.0756], ["C", "2a", 0.3841, 0.4319, 0.1186], ["C", "2a", 0.4373, 0.0685, 0.7394], ["C", "2a", 0.4449, 0.25, 0.7858], ["C", "2a", 0.4749, 0.0263, 0.5601], ["C", "2a", 0.4626, 0.7752, 0.1213], ["C", "2a", 0.476, 0.4101, 0.2119], ["H", "2a", 0.0122, 0.6299, 0.8658], ["H", "2a", 0.0613, 0.96, 0.9752], ["H", "2a", 0.1253, 0.1893, 0.3063], ["H", "2a", 0.1146, 0.8764, 0.6774], ["H", "2a", 0.1335, 0.5748, 0.3671], ["H", "2a", 0.2588, 0.0175, 0.9129], ["H", "2a", 0.2646, 0.1843, 0.6207], ["H", "2a", 0.2886, 0.7406, 0.6315], ["H", "2a", 0.3152, 0.3115, 0.0798], ["H", "2a", 0.3791, 0.3739, 0.7483], ["H", "2a", 0.4417, 0.3966, 0.4226], ["H", "2a", 0.4566, 0.9156, 0.0849], ["H", "2a", 0.4327, 0.6487, 0.441], ["H", "2a", 0.4782, 0.2678, 0.2469], ["O", "2a", 0.017, 0.9928, 0.8244], ["O", "2a", 0.0459, 0.3295, 0.4936], ["O", "2a", 0.0855, 0.2477, 0.9322], ["O", "2a", 0.4668, 0.0406, 0.3857], ["N", "2a", 0.2136, 0.922, 0.4442], ["F", "2a", 0.289, 0.6374, 0.9848]], "relaxed_in": "r²SCAN+rVV10", "starting_structure": "a measured one from the Crystallography Open Database"}, "values": {"sites": {"C1": {"Vzz_1e21_V_per_m2": 1.87, "asymmetry": 0.3}, "C2": {"Vzz_1e21_V_per_m2": -3.42, "asymmetry": 0.6}, "C3": {"Vzz_1e21_V_per_m2": -3.32, "asymmetry": 0.63}, "C4": {"Vzz_1e21_V_per_m2": 2.3, "asymmetry": 0.05}, "C5": {"Vzz_1e21_V_per_m2": -4.91, "asymmetry": 0.96}, "C6": {"Vzz_1e21_V_per_m2": 1.69, "asymmetry": 0.13}, "C7": {"Vzz_1e21_V_per_m2": 3.84, "asymmetry": 0.84}, "C8": {"Vzz_1e21_V_per_m2": -2.46, "asymmetry": 0.88}, "C9": {"Vzz_1e21_V_per_m2": -1.07, "asymmetry": 0.82}, "C10": {"Vzz_1e21_V_per_m2": -1.05, "asymmetry": 0.22}, "C11": {"Vzz_1e21_V_per_m2": 3.81, "asymmetry": 0.76}, "C12": {"Vzz_1e21_V_per_m2": -4.43, "asymmetry": 0.91}, "C13": {"Vzz_1e21_V_per_m2": 2.29, "asymmetry": 0.24}, "C14": {"Vzz_1e21_V_per_m2": 2.46, "asymmetry": 0.37}, "C15": {"Vzz_1e21_V_per_m2": 2.98, "asymmetry": 0.03}, "C16": {"Vzz_1e21_V_per_m2": 0.85, "asymmetry": 0.84}, "C17": {"Vzz_1e21_V_per_m2": 2.23, "asymmetry": 0.28}, "C18": {"Vzz_1e21_V_per_m2": 2.86, "asymmetry": 0.09}, "H1": {"Vzz_1e21_V_per_m2": 2.94, "asymmetry": 0.06, "isotope": "2H", "quadrupole_coupling_size_MHz": 0.203, "highest_NQR_line_MHz": 0.155}, "H2": {"Vzz_1e21_V_per_m2": 2.62, "asymmetry": 0.06, "isotope": "2H", "quadrupole_coupling_size_MHz": 0.181, "highest_NQR_line_MHz": 0.139}, "H3": {"Vzz_1e21_V_per_m2": 2.93, "asymmetry": 0.07, "isotope": "2H", "quadrupole_coupling_size_MHz": 0.202, "highest_NQR_line_MHz": 0.155}, "H4": {"Vzz_1e21_V_per_m2": 2.81, "asymmetry": 0.03, "isotope": "2H", "quadrupole_coupling_size_MHz": 0.194, "highest_NQR_line_MHz": 0.147}, "H5": {"Vzz_1e21_V_per_m2": 2.84, "asymmetry": 0.08, "isotope": "2H", "quadrupole_coupling_size_MHz": 0.196, "highest_NQR_line_MHz": 0.151}, "H6": {"Vzz_1e21_V_per_m2": 2.56, "asymmetry": 0.06, "isotope": "2H", "quadrupole_coupling_size_MHz": 0.177, "highest_NQR_line_MHz": 0.135}, "H7": {"Vzz_1e21_V_per_m2": 2.57, "asymmetry": 0.03, "isotope": "2H", "quadrupole_coupling_size_MHz": 0.177, "highest_NQR_line_MHz": 0.134}, "H8": {"Vzz_1e21_V_per_m2": 2.56, "asymmetry": 0.02, "isotope": "2H", "quadrupole_coupling_size_MHz": 0.177, "highest_NQR_line_MHz": 0.134}, "H9": {"Vzz_1e21_V_per_m2": 2.92, "asymmetry": 0.06, "isotope": "2H", "quadrupole_coupling_size_MHz": 0.202, "highest_NQR_line_MHz": 0.154}, "H10": {"Vzz_1e21_V_per_m2": 2.86, "asymmetry": 0.08, "isotope": "2H", "quadrupole_coupling_size_MHz": 0.198, "highest_NQR_line_MHz": 0.152}, "H11": {"Vzz_1e21_V_per_m2": 2.66, "asymmetry": 0.03, "isotope": "2H", "quadrupole_coupling_size_MHz": 0.183, "highest_NQR_line_MHz": 0.139}, "H12": {"Vzz_1e21_V_per_m2": 2.92, "asymmetry": 0.07, "isotope": "2H", "quadrupole_coupling_size_MHz": 0.202, "highest_NQR_line_MHz": 0.155}, "H13": {"Vzz_1e21_V_per_m2": 2.85, "asymmetry": 0.03, "isotope": "2H", "quadrupole_coupling_size_MHz": 0.197, "highest_NQR_line_MHz": 0.149}, "H14": {"Vzz_1e21_V_per_m2": 2.78, "asymmetry": 0.07, "isotope": "2H", "quadrupole_coupling_size_MHz": 0.192, "highest_NQR_line_MHz": 0.147}, "O1": {"Vzz_1e21_V_per_m2": 17.1, "asymmetry": 0.97, "isotope": "17O", "quadrupole_coupling_size_MHz": 10.6, "highest_NQR_line_MHz": 2.81}, "O2": {"Vzz_1e21_V_per_m2": -16.3, "asymmetry": 0.08, "isotope": "17O", "quadrupole_coupling_size_MHz": 10.1, "highest_NQR_line_MHz": 3.02}, "O3": {"Vzz_1e21_V_per_m2": 17.0, "asymmetry": 0.96, "isotope": "17O", "quadrupole_coupling_size_MHz": 10.6, "highest_NQR_line_MHz": 2.81}, "O4": {"Vzz_1e21_V_per_m2": -16.2, "asymmetry": 0.02, "isotope": "17O", "quadrupole_coupling_size_MHz": 10.0, "highest_NQR_line_MHz": 3.01}, "N": {"Vzz_1e21_V_per_m2": -7.21, "asymmetry": 0.11, "Vzz_axis": "at 90° to its shortest bond (to C)", "isotope": "14N", "quadrupole_coupling_size_MHz": 3.57, "highest_NQR_line_MHz": 2.77}, "F": {"Vzz_1e21_V_per_m2": 27.3, "asymmetry": 0.17}}}, "ground_state": {"method": "r²SCAN+rVV10", "program": "dft", "energy_above_hull_meV_per_atom": 258, "magnetic_order": "none"}, "notes_on_the_results": {"notes": ["Among the atoms of N, Vzz lies along 2 different directions.", "By Löwdin's projections, N's p orbital along the axis of Vzz holds 1.55 electrons, and the two across it 1.19 each on average. These counts move charge from anions to cations, so they compare only between sites with like neighbours, and to about 0.03 electron. In our tests such counts followed large changes of a gradient, but not always those of about 10%.", "Where the asymmetry is near 1, Vzz's sign and axis say little.", "The remaining notes are on the crystal's structure and ground state.", "Its volume ends 9% smaller than in the measured structure from which it began. The calculation leaves out thermal and zero-point expansion."]}, "run_times": {"this_property": ["r²SCAN+rVV10 single point with electric field gradients (76 atoms, 60 k-points): 90 s on 16 vCPUs (Intel Xeon).", "r²SCAN+rVV10 single point (76 atoms, 60 k-points): 31 s on 16 vCPUs (AMD EPYC).", "Together these used 32 vCPU-minutes."]}}